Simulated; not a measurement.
{"formula": "CaMg2Al2", "space_group": "I4/mmm", "property": "electric field gradients and quadrupole couplings", "method": {"name": "r²SCAN", "program": "dft", "known_error": "In our tests on 74 crystals, 83 quadrupole couplings of various elements lay typically 10% from the measured ones, and within 25% four times in five, though small ones can be far off."}, "notes": ["The gradients are for atoms at rest. Vzz is the tensor's principal value of largest size. A coupling is the size of eQVzz/h, for the isotope's tabulated quadrupole moment Q (Stone, IAEA, INDC(NDS)-0833, 2021)."], "caution": "Some of these results are doubtful; see the notes after them.", "structure": {"cell": {"a": 4.412, "c": 12.386}, "sites": [["Ca", "2a", 0, 0, 0], ["Mg", "4d", 0, 0.5, 0.25], ["Al", "4e", 0, 0, 0.3969]], "relaxed_in": "r²SCAN", "starting_structure": "a calculated one from the Alexandria database"}, "values": {"sites": {"Ca": {"Vzz_1e21_V_per_m2": 1.12, "asymmetry": 0.0, "isotope": "43Ca", "quadrupole_coupling_size_MHz": 1.11, "highest_NQR_line_MHz": 0.237}, "Mg": {"Vzz_1e21_V_per_m2": -0.69, "asymmetry": 0.0, "isotope": "25Mg", "quadrupole_coupling_size_MHz": 3.3, "highest_NQR_line_MHz": 0.99}, "Al": {"Vzz_1e21_V_per_m2": -1.85, "asymmetry": 0.0, "Vzz_axis": "along c (towards a neighbouring Al)", "isotope": "27Al", "quadrupole_coupling_size_MHz": 6.56, "highest_NQR_line_MHz": 1.97}}}, "ground_state": {"method": "r²SCAN", "program": "dft", "energy_above_hull_meV_per_atom": 95, "magnetic_order": "none"}, "notes_on_the_results": {"notes": ["By Löwdin's projections, Al's p orbital along the axis of Vzz holds 1.06 electrons, and the two across it 1.03 each on average. These counts move charge from anions to cations, so they compare only between sites with like neighbours, and to about 0.03 electron. In our tests an imbalance of under 0.2 electron followed the gradient poorly.", "At Ca and Mg, a coarser mesh of k-points may change the gradient by up to a quarter, or by 0.04 × 10²¹ V/m² where it is small."]}, "run_times": {"this_property": ["r²SCAN single point with electric field gradients (5 atoms, 4,000 k-points): 8 s on 16 vCPUs (AMD EPYC).", "r²SCAN single point with electric field gradients (5 atoms, 1,600 k-points): 7 s on 4 vCPUs (AMD EPYC).", "r²SCAN single point (5 atoms, 800 k-points): 8 s on 4 vCPUs (AMD EPYC).", "Together these used 3.1 vCPU-minutes."]}}